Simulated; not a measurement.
{"formula": "ZrTi2TaN4", "space_group": "P2/m", "property": "relaxed structure and formation energy", "method": {"name": "r²SCAN", "program": "dft", "known_error": "On compounds other than oxides and halides in our tests, it missed measured formation enthalpies by 0.06 eV per atom and volumes by 1.6% on average. Its competing phases and elements may have used any of our builds. Put on one zero, their energies agreed within 0.13 meV per atom in nine of ten, but about one magnetic run in fifty ended in another state."}, "notes": ["A learned potential took the relaxation's first steps, and DFT finished it. No distortion of lower symmetry was looked for, except any that an order of spins or orbitals brings, so the crystal may be unstable against one.", "The values with spin–orbit coupling rest on a further run, with no atom moved. All the others leave it out.", "The hull is built from a list of measured and predicted phases of these elements, in the same method. Most of those were relaxed by a learned potential and then loosely by DFT, which in a few left the potential's cell as it was.", "In our tests the cohesive energies of 22 transition metals missed by 0.4 eV per atom on average, and a compound carries its elements' errors in proportion.", "The states at the Fermi level are averaged over about 0.1 eV.", "A label such as Ti1 counts that element's sites, in the structure's order.", "Our list of phases has no other structure of this formula, so none was compared."], "structure": {"cell": {"a": 5.347, "b": 3.087, "c": 5.355, "beta": 109.48}, "sites": [["Zr", "1a", 0, 0, 0], ["Ti", "1e", 0.5, 0.5, 0], ["Ti", "1g", 0.5, 0, 0.5], ["Ta", "1f", 0, 0.5, 0.5], ["N", "2m", 0.26, 0, 0.7462], ["N", "2n", 0.264, 0.5, 0.2617]], "relaxed_in": "r²SCAN", "before_relaxation": {"source": "a calculated one from the Alexandria database", "space_group": "P2/m", "cell": {"a": 5.378, "b": 3.1, "c": 5.391, "beta": 109.52}, "sites": [["Zr", "1a", 0, 0, 0], ["Ti", "1e", 0.5, 0.5, 0], ["Ti", "1g", 0.5, 0, 0.5], ["Ta", "1f", 0, 0.5, 0.5], ["N", "2m", 0.2605, 0, 0.7463], ["N", "2n", 0.2649, 0.5, 0.2632]]}}, "values": {"formation_energy_eV_per_atom": -1.69, "energy_above_hull_meV_per_atom": 110, "cohesive_energy_eV_per_atom": 6.96, "band_gap_eV": 0.0, "states_at_fermi_level_per_eV_per_atom": 0.41, "unenhanced_sommerfeld_coefficient_mJ_per_K2_per_mol_of_atoms": 0.96, "density_g_per_cm3": 8.45, "volume_Å3_per_atom": 10.42, "magnetic_order": "none", "formation_energy_with_spin_orbit_eV_per_atom": -1.687, "band_gap_with_spin_orbit_eV": 0.0, "states_at_fermi_level_with_spin_orbit_per_eV_per_atom": 0.41, "dimensions_of_bonding": 3, "is_polar": false, "nearest_neighbours_Å": {"Ti–N": 2.12, "Ta–N": 2.2, "Zr–N": 2.24}, "neighbours": {"Zr": "6 N (4 at 2.24 and 2 at 2.25 Å), 2 Zr at 3.09 Å, 6 Ti at 3.09 Å and 4 Ta at 3.09 Å [ZrN₆ octahedron]", "Ti1": "6 N (4 at 2.17 and 2 at 2.18 Å), 6 Ti at 3.09 Å, 4 Zr at 3.09 Å and 2 Ta at 3.09 Å [TiN₆ octahedron, angles 87 to 93°]", "Ti2": "6 N (2 at 2.12 and 4 at 2.13 Å), 6 Ti at 3.09 Å, 4 Ta at 3.09 Å and 2 Zr at 3.09 Å [TiN₆ octahedron]", "Ta": "6 N at 2.20 Å, 2 Ta at 3.09 Å, 6 Ti at 3.09 Å and 4 Zr at 3.09 Å [TaN₆ octahedron]", "N1": "3 Ti (1 at 2.12 and 2 at 2.17 Å), 2 Ta at 2.20 Å and 1 Zr at 2.25 Å", "N2": "3 Ti (2 at 2.13 and 1 at 2.18 Å), 1 Ta at 2.20 Å and 2 Zr at 2.24 Å"}, "lowest_mixture_of_other_formulas": [{"formula": "TiN", "space_group": "Fm-3m", "share_of_atoms": 0.5, "formation_energy_eV_per_atom": -1.943, "structure_is_from": "the Materials Project"}, {"formula": "TaN", "space_group": "P-62m", "share_of_atoms": 0.25, "formation_energy_eV_per_atom": -1.359, "structure_is_from": "the Materials Project"}, {"formula": "ZrN", "space_group": "P6_3/mmc", "share_of_atoms": 0.25, "formation_energy_eV_per_atom": -1.953, "structure_is_from": "our own calculations"}], "energy_above_that_mixture_meV_per_atom": 110}, "notes_on_the_results": {"notes": ["Through its 6 N, Zr shares edges with 2 Zr, 6 Ti and 4 Ta, and corners with 6 Ti. Through its 6 N, Ti1 shares edges with 4 Zr, 6 Ti and 2 Ta, and corners with 6 Ta. Through its 6 N, Ti2 shares edges with 2 Zr, 6 Ti and 4 Ta, and corners with 6 Zr. Through its 6 N, Ta shares edges with 4 Zr, 6 Ti and 2 Ta, and corners with 6 Ti.", "The formation energy is relative to ω-Zr (lower in r²SCAN than its usual form), ω-Ti (lower in r²SCAN than its usual form), bcc Ta and N₂ molecules.", "The ZrN in the mixture lies 16 meV per atom below a measured form, which is in space group Fm-3m (COD 1538058).", "No lower state came from starting with parallel or opposed spins."]}, "run_times": {"relaxation_and_ground_state": ["The learned potential PET-MAD, first guess at the structure, which DFT may not use (8 atoms): 10 s on 4 vCPUs (AMD EPYC).", "r²SCAN single point, 8 runs (8 atoms): from 5 s (384 k-points, light settings) to 12 s (384 k-points, spin-polarised, light settings) on 4 vCPUs (AMD EPYC), summing to 70 s.", "r²SCAN single point, 5 runs: from 6 s (16 atoms, 192 k-points, spin-polarised, light settings) to 11 s (16 atoms, 210 k-points, spin-polarised, light settings) on 16 vCPUs (AMD EPYC), summing to 45 s.", "r²SCAN relaxation (8 atoms, 420 k-points, 5 steps): 10 s on 16 vCPUs (AMD EPYC).", "r²SCAN single point with band energies (8 atoms, 540 k-points, bands at 694 k-points): 7 s on 16 vCPUs (AMD EPYC).", "r²SCAN single point with density of states (8 atoms, 250 k-points, 2,000-point k-mesh for the density of states): 8 s on 16 vCPUs (AMD EPYC).", "r²SCAN+SOC single point with density of states (8 atoms, 250 k-points, 2,000-point k-mesh for the density of states): 19 s on 16 vCPUs (AMD EPYC).", "Together these used 29 vCPU-minutes."]}}